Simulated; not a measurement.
{"formula": "InGa7N8", "space_group": "Cm", "property": "point defect", "of": {"defect": "Sn on In's site"}, "method": {"name": "HSE06 supercell at one k-point, with the atoms held where r²SCAN left them after a search in PBEsol, and corrected for its size", "program": "VASP 6.6.1, with our DFT code for the band gap and the permittivities, and pydefect 0.10.1 for the correction", "known_error": "Twenty donors' levels were 0.13 eV from measured ones on average, but the eight deeper than 0.1 eV were 0.3 off and the worst 1.2."}, "notes": ["Charges from +1 to −1 were calculated, in a supercell of 64 atoms whose images lie 10.0 Å apart. There, at one mean-value k-point, away from Γ, VASP relaxed eight defect structures with PBEsol, and then, with r²SCAN, the best at each charge that the defect held. A relaxation stops, often at its first step in the second functional, once it is predicted to gain under 4 meV more in the first or 8 meV in the second, and that gain is counted. One that runs out of steps may have up to 50 meV left. The size correction (after Kumagai and Oba) uses a static permittivity of 10.0 to 11.0 by axis.", "A DX centre isn't ruled out, since the search has missed that deep state of charge −1 in other such donors. Only the nearest neighbours are listed, so longer bonds may be left out.", "The remaining notes are on the crystal's structure and ground state.", "The gap in r²SCAN is typically 20 to 30% too narrow, by our tests."], "caution": "Some of these results are doubtful; see the notes after them.", "values": {"host_band_gap_eV": 2.69, "stable_charges": [1, 0], "transition_levels": [{"charges": "+1/0", "above_valence_band_eV": 2.67, "below_conduction_band_eV": 0.02, "kind": "shallow donor"}]}, "structure": {"cell": {"a": 10.509, "b": 6.455, "c": 7.669, "beta": 133.15}, "sites": [["In", "2a", 0, 0, 0], ["Ga", "2a", 0.0865, 0, 0.6668], ["Ga", "2a", 0.501, 0, 0.0054], ["Ga", "2a", 0.578, 0, 0.6665], ["Ga", "4b", 0.2498, 0.2524, 0.5026], ["Ga", "4b", 0.3363, 0.2496, 0.1729], ["N", "2a", 0.2018, 0, 0.0009], ["N", "2a", 0.2747, 0, 0.6686], ["N", "2a", 0.69, 0, 0.0039], ["N", "2a", 0.7544, 0, 0.6489], ["N", "4b", 0.0246, 0.2636, 0.1807], ["N", "4b", 0.4376, 0.2522, 0.5038]], "relaxed_in": "r²SCAN", "starting_structure": "an ordered model of a disordered alloy, made by putting other elements into a structure from the Materials Project or the Crystallography Open Database and relaxing it with the learned potential PET-OMat"}, "ground_state": {"method": "r²SCAN", "program": "our DFT code", "energy_above_hull_meV_per_atom": 30, "magnetic_order": "none"}, "notes_on_the_results": {"notes": ["VASP then ran HSE06 on two of the defect's structures and on the perfect cell, with the atoms held. Those are the states that were stable in r²SCAN or might become so, and the hybrid hasn't tested any other charge. The valence-band top is the perfect cell's highest level, moved by r²SCAN's step from its k-point to the true top, and the gap of 2.7 eV is HSE06's by our DFT code.", "As the Fermi level rises through the gap, the defect's charge goes from +1 to 0. (+1/0) is shallow: no deeper state of its electron was found, and a hydrogen-like model with a calculated band mass of 0.17 free-electron masses binds it by roughly 0.022 eV. No negative state was found to be stable in the gap.", "Counting from the valence-band top, the study from r²SCAN's energies, in the same gap, has (+1/0) shallow, about 0.022 eV from the conduction-band bottom by a hydrogen-like model.", "At a charge of +1, it has 4 N at 2.05 Å, where In had 4 N at 2.10 Å.", "In HSE06 some of the charge is in a band at a charge of 0, so that state is left out.", "These further numbers aren't settled. A state at a charge of 0 isn't counted, since some of the charge is in a band. If it is counted, then by HSE06's own states, at +1 and 0, (+1/0) lies 0.75 eV inside the conduction band. The energy of so spread an electron depends on the cell. At its one k-point, the perfect crystal's lowest empty level lies 1.23 eV above the conduction-band bottom, and the electron gains up to 0.17 eV by exchange with itself.", "A shallow level's depth isn't the hybrid's own, since the model takes its mass and permittivity from the study in r²SCAN. HSE06 often makes so wide a gap too narrow, by a few tenths of an eV or, in the widest, by over 2 eV, so levels may lie further from one edge or both than is given, and one just inside the true gap may be missed."]}, "run_times": {"this_property": ["Our DFT code, r²SCAN single point (16 atoms, 45 k-points): 10 s on 4 vCPUs (AMD EPYC).", "Our DFT code, HSE06 single point (16 atoms, 45 k-points): 62 s on 16 vCPUs (AMD EPYC).", "Our DFT code, r²SCAN single point with band energies (16 atoms, 100 k-points, bands at 4 k-points): 15 s on 4 vCPUs (AMD EPYC).", "Our DFT code, r²SCAN DFPT Γ-point phonons, permittivity and Born charges with their ground state (16 atoms, 96 k-points, 336-point k-mesh for the density and further k-points of its own for the field's response): 2.1 min on 16 vCPUs (AMD EPYC).", "pydefect, finite-size charge corrections, 9 runs: 2 to 4 s each on 4 vCPUs, summing to 20 s.", "Its runs, timed or not, include those on the perfect crystal, and the semilocal search for the defect's structures."]}}